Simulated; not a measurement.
{"formula": "BaZn(CO3)F2", "space_group": "P6_3/m", "property": "large polarons", "method": {"name": "r²SCAN, by Fröhlich's model and Feynman's solution of it, from the band masses, the Born charges and the vibrations at Γ", "program": "dft", "known_error": "In our tests on six simple semiconductors and halides, the electrons' coupling lay within 20% of the value that follows from measurements in five (listed by Devreese, arXiv:cond-mat/0004497) and was half of it in CuCl (whose measured phonon we took from memory), and holes, edges of d or f bands and compounds of Pb, Bi or Po weren't tested."}, "notes": ["Masses are in electron masses, at the polar phonons' energy from each band edge, and α is the Fröhlich coupling. The model leaves out short-range forces, which can trap a carrier whatever its α.", "Here k is in the reciprocal vectors of the cell that is given.", "The remaining notes are on the crystal's structure and ground state.", "The gap in r²SCAN is typically 20 to 30% too narrow, by our tests."], "structure": {"cell": {"a": 4.853, "c": 9.812}, "sites": [["Ba", "2b", 0, 0, 0], ["Zn", "2c", "1/3", "2/3", 0.25], ["C", "2d", "2/3", "1/3", 0.25], ["O", "6h", 0.3777, 0.1036, 0.25], ["F", "4f", "1/3", "2/3", 0.0456]], "relaxed_in": "r²SCAN", "starting_structure": "a measured one from the Crystallography Open Database"}, "values": {"electron_frohlich_coupling": 3.6, "electron_polaron_binding_meV": 162, "electron_polaron_mass_m_e": 1.2, "hole_frohlich_coupling": null, "hole_polaron_binding_meV": null, "hole_polaron_mass_m_e": null, "mean_longitudinal_polar_phonon_meV": 43}, "ground_state": {"method": "r²SCAN", "program": "dft", "energy_above_hull_meV_per_atom": 0, "magnetic_order": "none"}, "notes_on_the_results": {"notes": ["ε∞ is 2.79 and ε₀ is 10.4, and 1/ε∞ − 1/ε₀, as a mean over directions, is 0.262. The longitudinal polar modes that screen most lie between 23 and 184 meV. One mean stands for them only roughly.", "Electrons, at Γ: the conductivity mass is 0.54, and α uses ⟨√m⟩² = 0.54. Summed over the polar modes, α is 3.60, and with a mean phonon of 43 meV the length √(ħ/2mω) is 12.9 Å. The polaron is bound by 162 meV, and its mass is 1.2.", "Holes, at a point near k = (0.27, 0.07, 0.33): the conductivity mass is 17, and α uses ⟨√m⟩² = 25, over 2 bands. Summed over the polar modes, α is 24.84, and with a mean phonon of 42 meV the length √(ħ/2mω) is 1.9 Å. The polaron is bound by 2900 meV, and its mass is 300000. With the band's anisotropy, the coupling is taken to add to the polaron's mass as α = 30.74 would in a round band. The bands' mixing, which is left out, would make the polaron heavier. By direction and band, the masses run from about 9.2 to 120 or more, so one mass stands for them only roughly. The polaron's binding and mass are unsure, since so strongly coupled a carrier may well trap itself and hop, which a large polaron's model doesn't describe. None of these numbers for the holes counts as a value, since in r²SCAN another valley at Γ, or a flat stretch of the band, lies within 0.05 eV of their edge, and the model leaves that out."]}, "run_times": {"this_property": ["r²SCAN DFPT Γ-point phonons, permittivity and Born charges with their ground state (16 atoms, 75 k-points, 75-point k-mesh for the density and further k-points of its own for the field's response): 21 s on 16 vCPUs (AMD EPYC).", "r²SCAN single point with band energies, 4 runs (16 atoms, 75 k-points): from 6 s (bands at 1 k-point) to 11 s (bands at 49 k-points) on 4 vCPUs (AMD EPYC), summing to 31 s.", "r²SCAN single point with band energies (16 atoms, 75 k-points, bands at 393 k-points): 13 s on 16 vCPUs (AMD EPYC).", "Together these used 11 vCPU-minutes."]}}